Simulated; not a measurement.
{"series": "Loss of Et from PEtZ2 as a radical, in the gas", "what_changes": "the ligand Z, which stays", "about": "These values are gathered from the members' own records, and the series may have further members that aren't given here. A pair of members is compared in the methods that have both. The methods disagree on it if two put it in opposite orders, each by more than any stated margin, and it's otherwise too close to tell if one is within that margin. Signs are counted likewise. A percentage is null where the mean size is within the margin. Agreement between methods doesn't show that they're right.", "quantities": [{"quantity": "the reaction's enthalpy at 298 K, in kJ/mol", "methods_and_checks": ["Single points, in Gaussian bases, on PBE0-D3(BJ) structures, with shared vibrational and spin–orbit terms. CCSD(T) is in a triple-zeta basis, with MP2's correction to quadruple zeta. A member may never have been made. The check that follows covers only the members that are marked as within it. On 36 measured main-group bond enthalpies (nearly all to H, halogens or alkyls, and none of them to Ga or In), ωB97M-V is off by a mean of 10 kJ/mol (3.1%), and passes the marks that were set beforehand."], "members": [{"member": "PH2Et (Z = H)", "note": "It's within the check.", "ωB97M-V": 295.2, "PBE0-D3(BJ)": 283.7, "r²SCAN-D4": 264.0, "ωB97M(2)": 298.0, "CCSD(T)": 288.4}, {"member": "PMe2Et (Z = Me)", "note": "It's within the check.", "ωB97M-V": 301.1, "PBE0-D3(BJ)": 286.1, "r²SCAN-D4": 267.0, "ωB97M(2)": 305.0, "CCSD(T)": 297.1}, {"member": "PEt3 (Z = Et)", "note": "It's within the check.", "ωB97M-V": 300.2, "PBE0-D3(BJ)": 285.0, "r²SCAN-D4": 265.3, "ωB97M(2)": 303.6, "CCSD(T)": 296.1}, {"member": "PEtCl2 (Z = Cl)", "note": "It's within the check.", "ωB97M-V": 289.6, "PBE0-D3(BJ)": 275.4, "r²SCAN-D4": 256.4, "ωB97M(2)": 293.8, "CCSD(T)": 286.1}], "agreement": {"margin": 4.0, "all methods": {"on_each_member's_sign": {"agree": 4, "disagree": 0}, "on_each_pair's_order": {"agree": 2, "disagree": 0, "too_close_to_tell": 4}}, "PBE0-D3(BJ) against ωB97M-V": {"on_each_member's_sign": {"agree": 4, "disagree": 0}, "on_each_pair's_order": {"agree": 3, "disagree": 0, "too_close_to_tell": 3}, "mean_difference": -14.0, "mean_absolute_difference_as_percent_of_the_mean_size": 4.7, "mean_absolute_difference_in_changes_between_members_as_percent_of_their_mean_size": 30.1}, "r²SCAN-D4 against ωB97M-V": {"on_each_member's_sign": {"agree": 4, "disagree": 0}, "on_each_pair's_order": {"agree": 3, "disagree": 0, "too_close_to_tell": 3}, "mean_difference": -33.4, "mean_absolute_difference_as_percent_of_the_mean_size": 11.2, "mean_absolute_difference_in_changes_between_members_as_percent_of_their_mean_size": 30.4}, "ωB97M(2) against ωB97M-V": {"on_each_member's_sign": {"agree": 4, "disagree": 0}, "on_each_pair's_order": {"agree": 5, "disagree": 0, "too_close_to_tell": 1}, "mean_difference": 3.58, "mean_absolute_difference_as_percent_of_the_mean_size": 1.2, "mean_absolute_difference_in_changes_between_members_as_percent_of_their_mean_size": 11.9}, "CCSD(T) against ωB97M-V": {"on_each_member's_sign": {"agree": 4, "disagree": 0}, "on_each_pair's_order": {"agree": 4, "disagree": 0, "too_close_to_tell": 2}, "mean_difference": -4.6, "mean_absolute_difference_as_percent_of_the_mean_size": 1.6, "mean_absolute_difference_in_changes_between_members_as_percent_of_their_mean_size": 25.3}}}, {"quantity": "the length of the bond that breaks, in Å", "methods_and_checks": ["Relaxed in PBE0-D3(BJ), in the DFT code. On 33 measured gas-phase bond lengths, PBE0-D3(BJ) is off by a mean of 0.009 Å (0.5%), and passes the marks that were set beforehand."], "members": [{"member": "PH2Et (Z = H)", "PBE0-D3(BJ)": 1.852}, {"member": "PMe2Et (Z = Me)", "PBE0-D3(BJ)": 1.847}, {"member": "PEt3 (Z = Et)", "PBE0-D3(BJ)": 1.849}, {"member": "PEtCl2 (Z = Cl)", "PBE0-D3(BJ)": 1.835}]}]}